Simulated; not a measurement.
{"formula": "SrTiTeO6", "space_group": "P312", "property": "spin–orbit splittings at the band edges", "method": {"name": "r²SCAN with spin–orbit coupling", "program": "dft", "known_error": "In our tests on 11 semiconductors with no atom heavier than tellurium, r²SCAN's split-off energies were typically 5% under the measured ones (in Carrier and Wei, arXiv:cond-mat/0403409), while its gaps are usually too narrow, and its spin splittings have had only one test against measurement (Sakano et al., arXiv:1205.3005)."}, "notes": ["The bands, and so the gap, were made self-consistent with spin–orbit coupling, with no atom moved.", "Coordinates of k are in the reciprocal axes of the conventional cell.", "The remaining notes are on the crystal's structure and ground state.", "In a wide-gap oxide of Ti, V, Nb, Ta, Mo or W, the gap in r²SCAN is typically 0 to 15% below the measured edge of absorption, by our tests."], "values": {"r²SCAN_gap_without_the_coupling_eV": 3.09, "r²SCAN_gap_with_the_coupling_eV": 3.09, "valence_top_at": "near k = (0.48, 0.04, 0.02)", "conduction_bottom_at": "Γ", "valence_spin_splitting_meV": 2, "valence_spin_splitting_coefficient_α_eV_Å": "under 0.05", "conduction_spin_splitting_meV": 0, "conduction_spin_splitting_coefficient_α_eV_Å": "under 0.05"}, "structure": {"cell": {"a": 5.198, "c": 5.355}, "sites": [["Sr", "1a", 0, 0, 0], ["Ti", "1d", "1/3", "2/3", 0.5], ["Te", "1f", "2/3", "1/3", 0.5], ["O", "6l", 0.3852, 0.006, 0.7019]], "relaxed_in": "r²SCAN", "starting_structure": "a calculated one, made by putting other elements into a structure from the Materials Project or the Crystallography Open Database and relaxing it with the learned potential PET-OMat"}, "ground_state": {"method": "r²SCAN", "program": "dft", "energy_above_hull_meV_per_atom": 0, "magnetic_order": "none"}, "notes_on_the_results": {"notes": ["Without the coupling, neither edge is a threefold level that lies clear of the other bands, so no split-off energy is given.", "Spins at the valence edge: the band's two branches lie 1.8 meV apart. The edge lies 0.056 Å⁻¹ from M, where time reversal makes them meet, and under 1 meV higher than the band there. Near M they have no splitting that is linear in k, or one with a coefficient under 0.05 eV Å. The fit gives about 0.017, which is too small to be resolved here.", "Spins at the conduction edge: the band's two branches lie within 1 meV of each other. Near Γ they have no splitting that is linear in k, or one with a coefficient under 0.05 eV Å."]}, "run_times": {"this_property": ["r²SCAN+SOC single point with band energies (9 atoms, 81 k-points, with a search for the band edges over many further k-points): 16 s on 16 vCPUs (AMD EPYC)."]}}